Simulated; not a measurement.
{"formula": "Ti3Pt", "space_group": "Pm-3n", "property": "optical response and colour of a metal", "method": {"name": "r²SCAN", "program": "dft", "known_error": "In our tests on 21 metals, its reflectance near 633 nm missed the measured one by 4 percentage points in the median, but by 19 to 28 in copper, TiN and AuAl₂, and in an earlier test by 38 in VN."}, "notes": ["The spectrum is that of independent particles, without local fields or spin–orbit coupling. The free electrons' damping isn't calculated, but taken as 0.1 eV. The transitions between bands are smeared by 0.1 eV, and their lifetimes, which would smooth peaks and dips, are left out.", "A reflectance is a flat surface's at normal incidence, and the colour is that of its mirror reflection in daylight. They and ε are means over polarisations. The film is free-standing and has that mean ε, and the sunlight is AM1.5G. The sphere is far smaller than the wavelength, and a value for a range is a mean over photon energy. The dip is the lowest clear local minimum from 390 to 750 nm, and its place is only rough.", "These are the figures of the magnetic order that is given, and can change much with that order. The plasma energy and colour can be far off if the moments are false. Its magnetic order, with its orbitals, has less symmetry than the structure, and so adds to any difference between polarisations. Domains, or warmth, would average that part out.", "The lowest plasmon is taken as the first energy at which ε₁ rises through zero with an ε₂ under 2, or under 5 if that zero is sharp. The strongest peak of energy loss can lie far higher. Over 8 eV ε₁ often grazes zero, so the plasmon can be many eV wide, and another zero could have counted. Its energy hasn't been tested against measurement."], "caution": "The crystal's structure or ground state is in some doubt; see the notes after the results.", "values": {"unscreened_plasma_energy_of_free_electrons_eV": 3.13, "least_unscreened_plasma_energy_over_polarisations_eV": 3.08, "lowest_plasmon_eV": 13.5, "interband_onset_eV": null, "reflectance_percent": {"450 nm": 51, "550 nm": 63, "633 nm": 67, "650 nm": 67}, "permittivity_at_633_nm": {"ε1": -11, "ε2": 27}, "dip_in_reflectance": {"wavelength_nm": 400, "reflectance_percent": 41}, "interband_ε2": {"0.5 eV": 65, "0.75 eV": 60, "1 eV": 46, "1.25 eV": 50, "1.5 eV": 43, "2 eV": 25, "3 eV": 10, "5 eV": 11}, "plasmonic_quality_−ε1/ε2_at_633_nm": 0.41, "colour_CIELAB": {"L*": 83, "a*": -2, "b*": 11, "C*": 12}, "sunlight_absorbed_by_an_opaque_piece_percent": 37, "daylight_through_a_10_nm_film_percent": 21, "absorption_of_a_small_sphere_in_water_um2_per_um3": {"400 to 700 nm": 18, "700 to 1350 nm": 3.2}, "mean_interband_ε2_from_800_to_2500_nm": 52}, "structure": {"cell": {"a": 5.034}, "sites": [["Ti", "6c", 0.25, 0, 0.5], ["Pt", "2a", 0, 0, 0]], "relaxed_in": "r²SCAN", "starting_structure": "a measured one from the Crystallography Open Database"}, "ground_state": {"method": "r²SCAN", "program": "dft", "energy_above_hull_meV_per_atom": 0, "magnetic_order": "ferrimagnetic", "kind_of_order_is_decided_in_this_method": false}, "notes_on_the_results": {"notes": ["The free electrons' plasma energy is 3.13 eV (3.2 along c, 3.1 along b and 3.1 along a). The mean ε₁ first rises through zero at 0.43 eV, but with an ε₂ of 80 that is too damped to count as a plasmon. The lowest zero that is sharp, or has little loss, is the plasmon at 13.50 eV.", "Up to 8 eV, the mean ε₂ of the transitions between bands has a local peak of 16 at 4.2 eV. It is already over 1 at 0.3 eV, the lowest energy that is looked at, so no onset is given. A clear window, in which it stays under 1 just above the plasmon, is looked for only where the plasmon lies under 5 eV.", "Between 0.5 and 5 eV, a small sphere of it in water absorbs with its most prominent peak at 2.83 eV, where its cross-section for each volume is 31 μm² per μm³ and ε is −2.1 + 9.1i for the polarisation that absorbs most. By 5 eV that cross-section has risen further, to 50. The sphere's plasmon needs ε₁ near −3.5 and a small ε₂.", "From 1.31 eV to 1.51 eV, ε₁ is negative for one polarisation and positive for another, and that is the widest of several such stretches. But to count as hyperbolic it has to be larger in size than ε₂ in both, and no such range is 0.05 eV wide. Within that stretch it comes nearest at 1.35 eV, where ε is −3.5 + 52i along c and 3.0 + 46i along b.", "The remaining notes are on the crystal's structure and ground state.", "The magnetic order is undecided, since the lowest states are too close to rank with confidence. DFT often gives a metal weak moments that the real one lacks, so this one's may not be real."]}, "run_times": {"this_property": ["r²SCAN single point with independent-particle optics (8 atoms, 686 k-points, 79 empty bands, spin-polarised): 13 min on 4 vCPUs (AMD EPYC)."]}}